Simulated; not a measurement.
{"formula": "Ba2IrSbN", "space_group": "P4/mmm", "property": "Bader charges", "method": {"name": "r²SCAN+rVV10, with Bader's analysis of the density", "program": "our DFT code", "known_error": "In our tests on over 100 crystals, our DFT code's and VASP's mean charges of an element differed by 0.01 e in the median, and by about 0.3 e at most, in perchlorates, where our DFT code's match a calculation with all the electrons."}, "notes": ["A Bader charge is not an oxidation state: in a salt it's usually smaller, and in an alloy it also counts how the atoms share the space.", "Our own script averages the atoms' charges, and gives any maximum of the density on a bond between two like atoms of a non-metal or metalloid to those atoms.", "Electrons between the atoms, as in an electride, count as an atom's unless the density has a maximum there.", "The values leave out spin–orbit coupling."], "structure": {"cell": {"a": 6.064, "c": 3.709}, "sites": [["Ba", "2e", 0, 0.5, 0.5], ["Ir", "1a", 0, 0, 0], ["Sb", "1c", 0.5, 0.5, 0], ["N", "1b", 0, 0, 0.5]], "relaxed_in": "r²SCAN+rVV10", "starting_structure": "a calculated one from the Alexandria database"}, "values": {"mean_charges_e": {"Ba": 1.32, "Ir": -0.12, "Sb": -1.28, "N": -1.24}, "mean_basin_volumes_Å3": {"Ba": 26.4, "Ir": 28.0, "Sb": 42.3, "N": 13.3}}, "ground_state": {"method": "r²SCAN+rVV10", "program": "our DFT code", "energy_above_hull_meV_per_atom": 70, "magnetic_order": "none"}, "run_times": {"this_property": ["Our DFT code, r²SCAN+rVV10 single point with Bader charges (5 atoms, 648 k-points): 8 s on 4 vCPUs (AMD EPYC)."]}}